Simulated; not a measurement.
{"formula": "Pt2Al3", "space_group": "P-3m1", "property": "orbital make-up of the electronic states", "method": {"name": "r²SCAN, with Löwdin's projections of the states", "program": "our DFT code", "known_error": "In our tests on 61 crystals, our DFT code and VASP agreed within 0.05 eV on a centre and 1 point on a share nine times in ten, but another choice of orbitals often changes a share by 10 to 60% of itself, and typically moves a centre by 0.1 eV, or by 0.3 for an early metal's d and 0.7 for a metal's p."}, "notes": ["Our DFT code projects the states on free atoms' orbitals, made orthogonal by Löwdin's method, and our own script averages over energy, so counts and shares are approximate.", "A shell's centre is the mean energy of the middle 80% of its filled states, over all its element's atoms, and its marks are the means around their 10% and 90% points. Its count includes its share of the bonds, so a formally empty shell has one too.", "Energies are from the Fermi level, and states are counted down to −12 eV, or −17 for Al 3p. A shell may have gaps between its marks, so its centre is a mean and needn't be a level. Weight in a distant band can pull a mark far out, and the centre too.", "Densities of states are of both spins, and are converged to about 5%, except beside narrow peaks and in dips. Those at the Fermi level are averaged over about 0.1 eV, so beside a steep edge they take in its tail.", "The rest of the states lies in shells that aren't named, such as most elements' outer s, or in no orbital, as between the atoms. Most metals' empty p shells aren't projected on, so their neighbours' counts and shares take in part of that weight.", "These states are calculated without spin–orbit coupling, which would split Pt 5d."], "caution": "The crystal's structure or ground state is in some doubt; see the notes after the results.", "values": {"filled_shells": {"Pt 5d": {"electrons_per_atom": 9.0, "centre_eV": -4.48, "lower_mark_eV": -6.6, "upper_mark_eV": -2.6}, "Al 3p": {"electrons_per_atom": 2.1, "centre_eV": -4.32, "lower_mark_eV": -8.5, "upper_mark_eV": -0.9}}, "states_at_the_fermi_level_per_eV_per_atom": 0.17, "mean_states_per_eV_per_atom_in_ranges_from_the_fermi_level": {"−1.5 to 0 eV": 0.31, "−0.3 to 0 eV": 0.19, "0 to 0.3 eV": 0.15, "0 to 1.5 eV": 0.17}, "shares_at_the_fermi_level_percent": {"Al 3p": 55, "Pt 5d": 23, "the rest": 22}, "states_at_the_fermi_level_per_eV_per_atom_of_its_element": {"Pt 5d": 0.096, "Al 3p": 0.15}}, "structure": {"cell": {"a": 4.208, "c": 5.196}, "sites": [["Pt", "2d", "1/3", "2/3", 0.1661], ["Al", "1a", 0, 0, 0], ["Al", "2d", "1/3", "2/3", 0.647]], "relaxed_in": "r²SCAN", "starting_structure": "a calculated one from the Materials Project"}, "ground_state": {"method": "r²SCAN", "program": "our DFT code", "energy_above_hull_meV_per_atom": 0, "magnetic_order": "none"}, "notes_on_the_results": {"notes": ["Within 1.5 eV of the Fermi level the density of states, per eV and atom and averaged over about 0.1 eV, is highest (0.44) at −1.30 eV. It stays above half of that from −2.28 to −0.38 eV. Within 1.5 eV of the Fermi level it is lowest (0.14) at +0.40 eV.", "The remaining notes are on the crystal's structure and ground state.", "Learned potentials relaxed some other structures of this formula and put them higher, and DFT didn't calculate them, so one may still be lower."]}, "run_times": {"this_property": ["Our DFT code, r²SCAN single point with density of states (5 atoms, 700 k-points, 4,212-point k-mesh for the density of states): 14 s on 4 vCPUs (AMD EPYC)."]}}